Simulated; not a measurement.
{"material": "amorphous Sn₇₄In₂₆ oxide", "family": "amorphous oxide semiconductors", "design": {"base": "Sn", "second": "In", "second_percent": 26, "third": null, "third_percent": 0, "fourth": null, "fourth_percent": 0}, "nominal_atomic_percent": {"In": 9.06, "O": 65.16, "Sn": 25.78}, "method": "One cell of this glass, which learned potentials quenched from the melt and DFT then relaxed. One cell's values scatter about the glass's. Springs kept the hot anions from pairing. So fast a quench leaves more disorder than a real glass has, and the composition may really crystallise or unmix. VASP then calculated the cells in r²SCAN+rVV10 at one k-point, without spin. A cell counts as relaxed if no force is over 0.15 eV/Å. A learned potential proposes how the ions follow a strain or a field, and directions in which it slides are pinned. That can leave one cell's modulus a fifth too high. The moduli are Voigt's averages, an upper bound. Neighbours are counted within 1.32 times the cation's usual distance to its three nearest anions, and their means are over the cations. The mean bond length averages each kind of bond's median. The formation energy is from the elements' crystals and molecules, whose runs had their own cutoff and k-meshes, with no correction. The electrons' responses are plain r²SCAN's. The spectrum is of independent electrons on a finer mesh, with the empty bands raised by HSE06's shift. Tauc's line is fitted where α is 30,000 to 200,000 per cm, and no gap is given where it ends well below the cells' lowest transitions. The index is at 633 nm, from ε∞ in a finite field, with that spectrum's dispersion.", "check_against_measurements": {"summary": "Against measurements on dense films and bulk glasses of oxides and oxynitrides, this method's mean error, and its root-mean-square error in a change, were: density 1% low and 5% (45 cases); Young's modulus 18% low and 21% (29 cases); index 1% high and 3% (34 cases); dielectric constant κ 3% low and 37% (76 cases); Tauc gap 13% low and 23% (31 cases, and 1 with no value). Over amorphous materials of all sorts, they were 1% high and 2% for 50 bond lengths, and 1% high and 13% for 53 coordination numbers. No formation energy or thermal conductivity was compared.", "properties": {"density": {"bar": "met", "least_change_taken_as_resolved": "12%"}, "Young's modulus": {"bar": "missed, with an error in a change of 21% (23% among films), against a bar of 11% and 64% for predicting no change", "least_change_taken_as_resolved": "26%"}, "refractive index": {"bar": "missed, with an error in a change of 4.1% among films, against a bar of 3.5% and 19% for predicting no change", "least_change_taken_as_resolved": "7%"}, "dielectric constant κ": {"bar": "missed, with an error in a change of 37% (45% among films), against a bar of 15% and 90% for predicting no change", "least_change_taken_as_resolved": "57%"}, "mean bond length": {"bar": "missed, with an error in a change of 2.7% among films, against a bar of 2% and 22% for predicting no change", "least_change_taken_as_resolved": "4%"}, "mean coordination number": {"bar": "missed, with an error in a change of 13% (15% among films), against a bar of 10% and 69% for predicting no change", "least_change_taken_as_resolved": "17%"}}}, "atoms_in_the_cell": {"In": 10, "O": 67, "Sn": 26}, "density_g_per_cm3": 6.714, "youngs_modulus_gpa": 134.074, "mean_coordination": 5.861, "mean_bond_length_angstrom": 2.089, "formation_energy_ev_per_atom": -1.755, "bulk_modulus_gpa": 126.35, "shear_modulus_gpa": 50.665, "failures": [], "structure_from_the_learned_potential": {"cubic_cell_side_angstrom": 10.966, "positions_angstrom": {"In": [[9.209, 2.938, 6.212], [6.876, 3.023, 3.577], [3.767, 5.06, 3.868], [6.284, 7.25, 9.046], [3.523, 9.94, 10.848], [9.026, 3.196, 0.543], [9.255, 5.593, 8.919], [1.817, 2.798, 5.475], [2.589, 1.466, 2.369], [9.146, 10.907, 7.905]], "O": [[2.026, 0.275, 0.771], [4.973, 6.102, 10.777], [1.194, 0.53, 3.617], [5.251, 9.372, 1.005], [1.576, 5.003, 5.674], [10.082, 5.024, 0.818], [6.054, 3.073, 6.769], [10.064, 7.053, 10.169], [3.906, 3.505, 5.471], [0.186, 4.7, 8.565], [4.608, 3.351, 8.883], [1.871, 5.545, 0.465], [2.272, 3.533, 2.932], [10.33, 2.053, 10.409], [1.371, 0.815, 9.21], [4.451, 0.806, 10.244], [4.799, 3.628, 0.523], [10.329, 10.919, 1.715], [10.298, 9.073, 7.615], [2.202, 3.153, 10.192], [6.123, 5.343, 8.168], [1.315, 8.688, 3.829], [5.937, 10.898, 6.347], [2.101, 6.242, 3.212], [3.194, 1.192, 4.866], [0.783, 9.355, 10.095], [5.58, 8.01, 7.194], [5.568, 4.597, 2.979], [9.93, 6.156, 6.055], [10.579, 5.359, 3.54], [8.087, 4.15, 4.827], [9.793, 7.758, 4.217], [8.534, 8.806, 1.657], [7.343, 7.562, 10.832], [4.64, 7.298, 3.355], [10.822, 2.607, 4.919], [3.894, 9.188, 5.71], [3.251, 9.379, 8.807], [2.083, 2.885, 7.557], [2.65, 8.198, 0.755], [6.501, 9.524, 4.001], [3.3, 5.463, 8.321], [7.379, 7.097, 5.21], [1.44, 10.475, 6.587], [7.834, 5.944, 2.244], [7.685, 4.757, 10.44], [9.646, 10.463, 4.293], [1.505, 7.242, 8.926], [9.013, 10.49, 10.007], [7.182, 3.125, 1.5], [6.955, 0.312, 1.246], [10.642, 2.76, 2.029], [3.515, 10.005, 3.098], [10.337, 1.7, 7.578], [4.511, 6.05, 5.598], [10.895, 7.641, 1.644], [8.619, 3.85, 8.012], [8.136, 1.222, 6.487], [3.952, 0.759, 7.513], [6.099, 9.45, 9.327], [1.408, 7.512, 6.425], [7.165, 2.034, 9.941], [8.193, 7.12, 8.133], [8.373, 1.562, 3.708], [4.618, 1.327, 2.016], [8.064, 9.611, 6.494], [5.963, 1.26, 4.209]], "Sn": [[4.852, 9.824, 7.633], [1.308, 9.112, 8.017], [0.717, 4.561, 2.017], [8.662, 5.921, 4.185], [6.785, 3.509, 8.708], [5.472, 10.547, 2.627], [10.32, 1.309, 3.42], [3.514, 4.717, 10.294], [2.35, 10.274, 4.885], [10.173, 9.202, 2.817], [4.899, 1.596, 5.915], [5.793, 1.827, 0.423], [0.155, 0.163, 10.826], [5.448, 7.856, 5.164], [0.652, 6.692, 4.718], [6.24, 5.056, 1.075], [0.486, 2.685, 8.844], [4.657, 4.655, 7.008], [7.343, 9.637, 0.042], [0.983, 7.403, 10.845], [8.981, 7.908, 6.514], [1.509, 5.8, 7.522], [3.21, 1.785, 9.008], [7.643, 10.947, 5.015], [9.007, 6.927, 0.898], [2.961, 8.07, 2.68]]}}, "structure_relaxed_by_dft": {"cubic_cell_side_angstrom": 10.949, "positions_angstrom": {"In": [[9.185, 2.935, 6.202], [6.857, 3.02, 3.572], [3.751, 5.048, 3.869], [6.271, 7.233, 9.038], [3.514, 9.927, 10.831], [9.004, 3.188, 0.532], [9.25, 5.59, 8.897], [1.809, 2.776, 5.448], [2.577, 1.473, 2.35], [9.128, 10.89, 7.907]], "O": [[2.006, 0.266, 0.776], [4.953, 6.106, 10.752], [1.195, 0.56, 3.633], [5.253, 9.37, 1.011], [1.579, 4.99, 5.649], [10.052, 5.016, 0.813], [6.061, 3.062, 6.746], [10.043, 7.054, 10.154], [3.904, 3.493, 5.461], [0.19, 4.687, 8.547], [4.601, 3.341, 8.861], [1.861, 5.532, 0.462], [2.265, 3.534, 2.928], [10.305, 2.046, 10.386], [1.365, 0.802, 9.191], [4.434, 0.811, 10.238], [4.793, 3.63, 0.512], [10.32, 10.897, 1.722], [10.291, 9.059, 7.611], [2.191, 3.149, 10.175], [6.122, 5.334, 8.144], [1.303, 8.691, 3.813], [5.93, 10.866, 6.322], [2.096, 6.241, 3.209], [3.203, 1.182, 4.862], [0.79, 9.338, 10.08], [5.564, 7.989, 7.19], [5.55, 4.598, 2.972], [9.933, 6.136, 6.08], [10.554, 5.352, 3.532], [8.066, 4.15, 4.821], [9.776, 7.745, 4.232], [8.527, 8.793, 1.669], [7.323, 7.54, 10.831], [4.639, 7.292, 3.339], [10.792, 2.616, 4.907], [3.888, 9.169, 5.694], [3.254, 9.36, 8.79], [2.076, 2.868, 7.53], [2.651, 8.181, 0.752], [6.499, 9.498, 3.992], [3.286, 5.449, 8.295], [7.367, 7.082, 5.21], [1.446, 10.474, 6.582], [7.818, 5.936, 2.246], [7.655, 4.75, 10.421], [9.632, 10.443, 4.294], [1.498, 7.225, 8.905], [9.008, 10.464, 10.012], [7.169, 3.123, 1.498], [6.958, 0.321, 1.254], [10.63, 2.754, 2.015], [3.51, 9.997, 3.089], [10.319, 1.687, 7.556], [4.512, 6.04, 5.586], [10.884, 7.623, 1.65], [8.614, 3.84, 8.005], [8.108, 1.223, 6.488], [3.968, 0.757, 7.512], [6.107, 9.454, 9.316], [1.426, 7.511, 6.398], [7.153, 2.015, 9.913], [8.175, 7.115, 8.125], [8.357, 1.562, 3.71], [4.605, 1.334, 2.006], [8.049, 9.592, 6.494], [5.949, 1.245, 4.189]], "Sn": [[4.862, 9.81, 7.631], [1.317, 9.103, 8.001], [0.709, 4.558, 2.008], [8.642, 5.915, 4.179], [6.779, 3.499, 8.687], [5.465, 10.547, 2.639], [10.298, 1.311, 3.413], [3.502, 4.713, 10.27], [2.347, 10.262, 4.877], [10.172, 9.184, 2.823], [4.899, 1.59, 5.907], [5.786, 1.825, 0.422], [0.137, 0.151, 10.805], [5.443, 7.845, 5.155], [0.653, 6.681, 4.709], [6.224, 5.059, 1.072], [0.48, 2.674, 8.82], [4.651, 4.645, 6.995], [7.324, 9.616, 0.064], [0.98, 7.396, 10.824], [8.975, 7.895, 6.511], [1.498, 5.792, 7.495], [3.197, 1.779, 8.99], [7.639, 10.92, 5.012], [8.993, 6.916, 0.901], [2.956, 8.064, 2.676]]}}, "run_times": ["melt and quench on the learned potential PET-MAD-S 1.6 (with VASP's single points, to correct its pressure), 6 runs (98 to 103 atoms): 2,966 to 4,654 s each on 16 vCPUs (AMD EPYC, Intel Xeon).", "r²SCAN+rVV10 relaxation in VASP, 6 runs (98 to 103 atoms): 396 to 916 s each on 16 vCPUs (AMD EPYC, Intel Xeon).", "r²SCAN response to a field in VASP, 4 runs (98 to 103 atoms): 2,273 to 3,498 s each on 16 vCPUs (AMD EPYC, Intel Xeon).", "r²SCAN+rVV10 force constants in VASP, 4 runs (98 to 103 atoms): 823 to 1,563 s each on 16 vCPUs (AMD EPYC, Intel Xeon).", "r²SCAN+rVV10 elastic constants in VASP, 6 runs (98 to 103 atoms): 1,155 to 2,361 s each on 16 vCPUs (AMD EPYC, Intel Xeon).", "HSE06 levels in VASP, 4 runs (98 to 103 atoms): 221 to 434 s each on 16 vCPUs (AMD EPYC, Intel Xeon).", "r²SCAN optical spectrum in VASP, 4 runs (98 to 103 atoms): 1,200 to 1,912 s each on 16 vCPUs (AMD EPYC)."]}